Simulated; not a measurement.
{"subject": "A step of wet etching: the Si–N bond of SiF₃–NH₂, attacked in water by HF, with 3 further water molecules", "context": "The cluster is a free molecule that stands for one site of silicon nitride, with no lattice to hold it. The etchant is met in dilute HF. Clusters and etchants are crossed systematically, so this needn't be a workable etch, and one step's rate isn't a film's etch rate.", "cluster_smiles": "F[Si:1](F)(F)[NH2:2]", "etchant_smiles": "[FH:3]", "numbered_atoms": "1 is the centre, 2 leaves it, and 3 or an atom like it attacks. Protons on N, O, S and halogens are free to move, so the names are of the starting forms.", "total_charge": 0, "method": {"search": "A learned potential (OrbMol-v2), with a correction for the solvent that we fitted to DFT, searched at random for the complexes, intermediates and saddles, with protons passing directly or by way of the other molecules. It kept only paths on which the named etchant breaks the named bond, though a water may bind the centre too, and which leave the cluster's other bonds whole. So an attack by another of the molecules, on another bond or on a capping group may be faster. Most of that search ran on a quicker network that we taught to copy the potential, which then refined the lowest. All structures are closed shells, so no path by way of radicals, or of the solid's own electrons and holes, was searched.", "structures_and_vibrations": "B3LYP-D4 in PySCF, in a C-PCM continuum of water with SMD's radii (but at least 2 Å for metals), then converged the lowest candidates, followed each saddle downhill to both its ends by relaxations in short steps, and gave the vibrations, by differences of its forces. Its basis is def2-SVP on H to F, and def2-TZVP on heavier atoms without the main groups' f functions, with diffuse functions on N, chalcogens and halogens. Every structure, vibration and energy here is from DFT or beyond. ", "energies": "Final energies are single points by PySCF, in the def2-TZVPD basis with density fitting, in SMD's continuum of water at 25 °C, with SMD18's radii for Br and I and at least 2 Å for each metal. Elements past Kr have def2's scalar-relativistic core potentials, and there is no other relativity, no spin–orbit coupling and no counterpoise correction. The second continuum is C-PCM, with 1.2 times the van der Waals radii (1.32 Å for H, and at least 2.4 Å for metals) and no surface tensions. The values in a vacuum are on the same structures. There most ions with two or more negative charges don't bind their last electrons, which only the basis holds in. CCSD(T) is a composite estimate of its basis limit in a vacuum, with ωB97M-V's solvation energy added: Hartree–Fock in quadruple zeta, MP2's correlation extrapolated from triple and quadruple zeta (both by PySCF), and Psi4's DLPNO-CCSD(T) less its local MP2 in triple zeta, with its normal cut-offs, but for a tight one on pairs and looser ones on triples. The bases are jun-cc-pV(n+d)Z for H, B to F and Al to Cl, cc-pwCVnZ for the d block, and aug-cc-pwCVnZ less its highest diffuse shell for the heavier p block, with core potentials from Cu on. The d block's outer cores and the heavier p block's d shells are correlated, and other cores are frozen. On 14 small reactions of ours, the local approximation was 0.014 eV (0.6% of their mean size) from canonical CCSD(T) on average, and at most 0.04 eV (3%), and bound every complex a little too weakly.", "charges_and_bond_orders": "Charges, Wiberg's bond orders (both in intrinsic atomic orbitals) and frontier levels are ωB97M-V's in SMD. Atoms are numbered by their lines in that point's own structure, and angles are in degrees.", "free_energies": "A free energy adds to each method's energy the zero-point and thermal terms of a rigid rotor and harmonic oscillator, with Grimme's free-rotor entropy for soft modes, at 1 mol/L. Each state is the lowest arrangement that was found for it, with no symmetry number or entropy of conformers, so values are for one bond. Changes of conformer and of hydrogen bonds, the moves of protons away from an intermediate's centre or within the reactants' and products' complexes, and a metal's uptake of water are all taken to be fast.", "barriers_and_rates": "The barrier is the largest rise in free energy along the path, from the separate reactants, their complex, or any intermediate that is reached before that rise's top. B3LYP-D4, with estimated thermal terms, judges which minima off the path are so reached. But where such a minimum seemed deep enough to raise the barrier, and its way in lay within about 30 kJ/mol of that top, ωB97M-V at 25 °C settles it for all methods. Every method's barrier is along the path that is lowest by ωB97M-V, which needn't be its own lowest. Rates are Eyring's, with no tunnelling or recrossing. The continuum is that of pure water at 25 °C at every temperature, which is a rough stand-in for a hot or concentrated bath, and its own entropy is counted in the energy. Bringing molecules together costs a gas's entropy here, so a barrier from the separate reactants probably grows too fast with temperature, by roughly 15 kJ/mol in 100 K, and these rates give no reliable activation energy."}, "known_errors": "These calculations missed their check against measurements, in every method. On 31 measured rates of molecules in water, ωB97M-V's barriers are 13 kJ/mol (17%) off on average, which is over a hundredfold in rate. It orders 49 of 53 clearly different pairs of molecules' rates rightly, but its differences are about as far off as the measured ones are large. Against 19 etch rates of Si, Ge and their compounds, each taken as one site's barrier, it's 27 kJ/mol (30%) off, and orders only 16 of 21 clear pairs rightly, so it doesn't predict selectivities. Its 22 activation energies are 30 kJ/mol (51%) too low on average. No molecule tested an oxidation, fluoride's attack on Si, or any bond of Si or Ge but Si–O, and nothing tested HfO₂, ZrO₂, a low-k film or any III–V compound but AlN. For Si–N bonds, ωB97M-V's barriers are 38 kJ/mol (40%) too low on average against six etch rates of silicon nitride, and they wrongly make it faster than silica in dilute HF. In our own tests, three new searches in place of the one, with an earlier and less thorough way of following them up, moved 102 barriers by 4 kJ/mol (6%) on average, 13 of them by over 10, and by at most 26. Converging and vibrating the structures again in a triple-zeta basis on every atom moved 21 smaller cases' barriers by 1.2 kJ/mol (1.4%) on average, and by at most 4. The forces leave out the grid's response. Adding it, on a finer grid, moved 34 structures' free energies by 0.3 kJ/mol on average (0.4% of a typical barrier), and by at most 3.", "separate_reactants": {"about": "The zero of every level is the cluster alone at 1 mol/L, and the etchant together with its waters at 1 mol/L, each in the continuum.", "cluster": {"centre": "Si2", "centre's_charge": 2.1, "centre's_neighbours": [{"atoms": "Si2–N1", "group": "NH₂, which leaves", "length_ang": 1.658, "bond_order": 0.9, "charge": -1.08, "hydrogen_bonds_accepted": 0}, {"atoms": "Si2–F3", "group": "F", "length_ang": 1.592, "bond_order": 0.65, "charge": -0.57, "hydrogen_bonds_accepted": 0, "angle_from_the_leaving_atom": 111}, {"atoms": "Si2–F4", "group": "F", "length_ang": 1.592, "bond_order": 0.65, "charge": -0.57, "hydrogen_bonds_accepted": 0, "angle_from_the_leaving_atom": 111}, {"atoms": "Si2–F5", "group": "F", "length_ang": 1.598, "bond_order": 0.64, "charge": -0.58, "hydrogen_bonds_accepted": 0, "angle_from_the_leaving_atom": 118}], "highest_filled_eV": -10.824, "lowest_empty_eV": 0.757}, "etchant_with_its_waters": {"molecules": "HF + 3 H₂O", "highest_filled_eV": -11.694}}, "mechanism": "associative: the centre takes a new group, and the bond breaks afterwards", "lowest_path_found": [{"point": "the reactants' complex", "molecules": "SiH₂NF₃ + HF + 3 H₂O", "free_energy_at_25_C_kJ_per_mol": {"ωB97M-V": 28.4, "PBE0-D3(BJ)": 28.2, "r²SCAN-D4": 25.1, "LC-ωPBE-D3(BJ)": 31.2, "CCSD(T)": 31.1, "ωB97M-V in C-PCM": 29.9}, "energy_without_thermal_terms_by_ωB97M-V_kJ_per_mol": -22.2, "centre": "Si2", "centre's_charge": 2.07, "centre's_neighbours": [{"atoms": "Si2–N5", "group": "NH₂, which leaves", "length_ang": 1.678, "bond_order": 0.85, "charge": -1.05, "hydrogen_bonds_accepted": 1}, {"atoms": "Si2–F1", "group": "F", "length_ang": 1.593, "bond_order": 0.65, "charge": -0.57, "hydrogen_bonds_accepted": 0, "angle_from_the_leaving_atom": 119}, {"atoms": "Si2–F3", "group": "F", "length_ang": 1.598, "bond_order": 0.64, "charge": -0.58, "hydrogen_bonds_accepted": 0, "angle_from_the_leaving_atom": 107}, {"atoms": "Si2–F4", "group": "F", "length_ang": 1.59, "bond_order": 0.65, "charge": -0.57, "hydrogen_bonds_accepted": 0, "angle_from_the_leaving_atom": 114}]}, {"point": "saddle 1", "what": "Between the two ends of its descents, Si2–F6 forms, H12 moves from F6 to O8 and H16 moves from O8 to O7.", "unstable_mode_per_cm": "115i", "that_mode_mostly_changes": ["Si2–F6", "O8–H12", "F6–H12"], "free_energy_at_25_C_kJ_per_mol": {"ωB97M-V": 32.8, "PBE0-D3(BJ)": 32.8, "r²SCAN-D4": 26.6, "LC-ωPBE-D3(BJ)": 35.3, "CCSD(T)": 39.8, "ωB97M-V in C-PCM": 35.9}, "energy_without_thermal_terms_by_ωB97M-V_kJ_per_mol": -21.7, "centre": "Si2", "centre's_charge": 2.05, "centre's_neighbours": [{"atoms": "Si2–N5", "group": "NH₂, which leaves", "length_ang": 1.685, "bond_order": 0.84, "charge": -1.04, "hydrogen_bonds_accepted": 1}, {"atoms": "Si2–F1", "group": "F", "length_ang": 1.617, "bond_order": 0.61, "charge": -0.6, "hydrogen_bonds_accepted": 0, "angle_from_the_leaving_atom": 102}, {"atoms": "Si2–F3", "group": "F", "length_ang": 1.598, "bond_order": 0.64, "charge": -0.57, "hydrogen_bonds_accepted": 0, "angle_from_the_leaving_atom": 118}, {"atoms": "Si2–F4", "group": "F", "length_ang": 1.598, "bond_order": 0.64, "charge": -0.57, "hydrogen_bonds_accepted": 0, "angle_from_the_leaving_atom": 122}, {"atoms": "Si2–F6", "group": "FH", "length_ang": 2.363, "bond_order": 0.15, "charge": -0.57, "hydrogen_bonds_accepted": 0, "angle_from_the_leaving_atom": 80}], "other_changing_bonds": [{"atoms": "F6–H12", "length_ang": 1.092, "bond_order": 0.46}, {"atoms": "O8–H12", "length_ang": 1.267, "bond_order": 0.37}]}, {"point": "intermediate 1", "what": "an adduct", "molecules": "SiH₂NF₄⁻ + H₃O⁺ + 2 H₂O", "free_energy_at_25_C_kJ_per_mol": {"ωB97M-V": -3.5, "PBE0-D3(BJ)": -5.0, "r²SCAN-D4": -12.4, "LC-ωPBE-D3(BJ)": -2.9, "CCSD(T)": 3.3, "ωB97M-V in C-PCM": 8.1}, "energy_without_thermal_terms_by_ωB97M-V_kJ_per_mol": -70.2, "centre": "Si2", "centre's_charge": 2.02, "centre's_neighbours": [{"atoms": "Si2–N5", "group": "NH₂, which leaves", "length_ang": 1.749, "bond_order": 0.71, "charge": -0.99, "hydrogen_bonds_accepted": 1}, {"atoms": "Si2–F1", "group": "F", "length_ang": 1.686, "bond_order": 0.53, "charge": -0.65, "hydrogen_bonds_accepted": 0, "angle_from_the_leaving_atom": 92}, {"atoms": "Si2–F3", "group": "F", "length_ang": 1.648, "bond_order": 0.58, "charge": -0.59, "hydrogen_bonds_accepted": 1, "angle_from_the_leaving_atom": 119}, {"atoms": "Si2–F4", "group": "F", "length_ang": 1.633, "bond_order": 0.61, "charge": -0.6, "hydrogen_bonds_accepted": 0, "angle_from_the_leaving_atom": 125}, {"atoms": "Si2–F6", "group": "F", "length_ang": 1.716, "bond_order": 0.49, "charge": -0.63, "hydrogen_bonds_accepted": 1, "angle_from_the_leaving_atom": 90}]}, {"point": "saddle 2", "what": "Between the two ends of its descents, H18 moves from O9 to N5.", "unstable_mode_per_cm": "400i", "that_mode_mostly_changes": ["N5–H18", "O9–H18"], "free_energy_at_25_C_kJ_per_mol": {"ωB97M-V": -13.0, "PBE0-D3(BJ)": -15.8, "r²SCAN-D4": -23.2, "LC-ωPBE-D3(BJ)": -15.0, "CCSD(T)": -6.5, "ωB97M-V in C-PCM": -4.0}, "energy_without_thermal_terms_by_ωB97M-V_kJ_per_mol": -68.5, "note": "By ωB97M-V, with the thermal terms, it lies under a neighbouring minimum, and so is no barrier from that side.", "centre": "Si2", "centre's_charge": 2.03, "centre's_neighbours": [{"atoms": "Si2–N5", "group": "NH₂, which leaves", "length_ang": 1.766, "bond_order": 0.67, "charge": -0.96, "hydrogen_bonds_accepted": 1}, {"atoms": "Si2–F1", "group": "F", "length_ang": 1.631, "bond_order": 0.61, "charge": -0.6, "hydrogen_bonds_accepted": 0, "angle_from_the_leaving_atom": 123}, {"atoms": "Si2–F3", "group": "F", "length_ang": 1.636, "bond_order": 0.6, "charge": -0.6, "hydrogen_bonds_accepted": 0, "angle_from_the_leaving_atom": 119}, {"atoms": "Si2–F4", "group": "F", "length_ang": 1.684, "bond_order": 0.53, "charge": -0.65, "hydrogen_bonds_accepted": 0, "angle_from_the_leaving_atom": 91}, {"atoms": "Si2–F6", "group": "F", "length_ang": 1.713, "bond_order": 0.49, "charge": -0.63, "hydrogen_bonds_accepted": 1, "angle_from_the_leaving_atom": 89}], "other_changing_bonds": [{"atoms": "N5–H18", "length_ang": 1.419, "bond_order": 0.33}, {"atoms": "O9–H18", "length_ang": 1.13, "bond_order": 0.51}], "other_imaginary_modes_counted_as_real_per_cm": ["30i"]}, {"point": "intermediate 2", "what": "an adduct", "molecules": "SiH₃NF₄ + 3 H₂O", "free_energy_at_25_C_kJ_per_mol": {"ωB97M-V": -54.2, "PBE0-D3(BJ)": -49.4, "r²SCAN-D4": -56.3, "LC-ωPBE-D3(BJ)": -52.2, "CCSD(T)": -55.4, "ωB97M-V in C-PCM": -52.0}, "energy_without_thermal_terms_by_ωB97M-V_kJ_per_mol": -114.9, "centre": "Si2", "centre's_charge": 2.07, "centre's_neighbours": [{"atoms": "Si2–N5", "group": "NH₃, which leaves", "length_ang": 1.898, "bond_order": 0.49, "charge": -0.79, "hydrogen_bonds_accepted": 0}, {"atoms": "Si2–F1", "group": "F", "length_ang": 1.619, "bond_order": 0.61, "charge": -0.59, "hydrogen_bonds_accepted": 0, "angle_from_the_leaving_atom": 90}, {"atoms": "Si2–F3", "group": "F", "length_ang": 1.623, "bond_order": 0.6, "charge": -0.59, "hydrogen_bonds_accepted": 0, "angle_from_the_leaving_atom": 88}, {"atoms": "Si2–F4", "group": "F", "length_ang": 1.622, "bond_order": 0.61, "charge": -0.59, "hydrogen_bonds_accepted": 0, "angle_from_the_leaving_atom": 88}, {"atoms": "Si2–F6", "group": "F", "length_ang": 1.673, "bond_order": 0.55, "charge": -0.6, "hydrogen_bonds_accepted": 1, "angle_from_the_leaving_atom": 178}]}, {"point": "saddle 3", "what": "Between the two ends of its descents, Si2–O7 forms.", "unstable_mode_per_cm": "77i", "that_mode_mostly_changes": ["Si2–O7"], "free_energy_at_25_C_kJ_per_mol": {"ωB97M-V": -41.1, "PBE0-D3(BJ)": -33.3, "r²SCAN-D4": -42.3, "LC-ωPBE-D3(BJ)": -37.0, "CCSD(T)": -41.1, "ωB97M-V in C-PCM": -38.9}, "energy_without_thermal_terms_by_ωB97M-V_kJ_per_mol": -106.7, "centre": "Si2", "centre's_charge": 2.06, "centre's_neighbours": [{"atoms": "Si2–N5", "group": "NH₃, which leaves", "length_ang": 1.9, "bond_order": 0.48, "charge": -0.78, "hydrogen_bonds_accepted": 0}, {"atoms": "Si2–F1", "group": "F", "length_ang": 1.617, "bond_order": 0.61, "charge": -0.6, "hydrogen_bonds_accepted": 0, "angle_from_the_leaving_atom": 93}, {"atoms": "Si2–F3", "group": "F", "length_ang": 1.629, "bond_order": 0.6, "charge": -0.6, "hydrogen_bonds_accepted": 0, "angle_from_the_leaving_atom": 87}, {"atoms": "Si2–F4", "group": "F", "length_ang": 1.629, "bond_order": 0.6, "charge": -0.6, "hydrogen_bonds_accepted": 0, "angle_from_the_leaving_atom": 87}, {"atoms": "Si2–F6", "group": "F", "length_ang": 1.671, "bond_order": 0.56, "charge": -0.59, "hydrogen_bonds_accepted": 1, "angle_from_the_leaving_atom": 172}, {"atoms": "Si2–O7", "group": "OH₂", "length_ang": 3.068, "bond_order": 0.04, "charge": -0.82, "hydrogen_bonds_accepted": 1, "angle_from_the_leaving_atom": 68}]}, {"point": "intermediate 3", "what": "an adduct", "molecules": "SiH₅NOF₄ + 2 H₂O", "free_energy_at_25_C_kJ_per_mol": {"ωB97M-V": -79.5, "PBE0-D3(BJ)": -70.5, "r²SCAN-D4": -82.9, "LC-ωPBE-D3(BJ)": -78.4, "CCSD(T)": -74.1, "ωB97M-V in C-PCM": -74.2}, "energy_without_thermal_terms_by_ωB97M-V_kJ_per_mol": -154.8, "centre": "Si2", "centre's_charge": 1.99, "centre's_neighbours": [{"atoms": "Si2–N5", "group": "NH₃, which leaves", "length_ang": 1.931, "bond_order": 0.45, "charge": -0.77, "hydrogen_bonds_accepted": 0}, {"atoms": "Si2–F1", "group": "F", "length_ang": 1.675, "bond_order": 0.52, "charge": -0.64, "hydrogen_bonds_accepted": 0, "angle_from_the_leaving_atom": 88}, {"atoms": "Si2–F3", "group": "F", "length_ang": 1.679, "bond_order": 0.52, "charge": -0.64, "hydrogen_bonds_accepted": 0, "angle_from_the_leaving_atom": 88}, {"atoms": "Si2–F4", "group": "F", "length_ang": 1.671, "bond_order": 0.54, "charge": -0.64, "hydrogen_bonds_accepted": 0, "angle_from_the_leaving_atom": 89}, {"atoms": "Si2–F6", "group": "F", "length_ang": 1.692, "bond_order": 0.52, "charge": -0.6, "hydrogen_bonds_accepted": 1, "angle_from_the_leaving_atom": 178}, {"atoms": "Si2–O8", "group": "OH₂", "length_ang": 1.881, "bond_order": 0.41, "charge": -0.71, "hydrogen_bonds_accepted": 0, "angle_from_the_leaving_atom": 88}]}, {"point": "saddle 4", "what": "Between the two ends of its descents, Si2–N5 breaks, H14 moves from O7 to O9, H15 moves from O9 to N5 and H17 moves from O8 to O7.", "unstable_mode_per_cm": "179i", "that_mode_mostly_changes": ["Si2–N5", "N5–H15"], "free_energy_at_25_C_kJ_per_mol": {"ωB97M-V": -6.6, "PBE0-D3(BJ)": 1.1, "r²SCAN-D4": -15.1, "LC-ωPBE-D3(BJ)": -1.5, "CCSD(T)": 3.9, "ωB97M-V in C-PCM": 1.7}, "energy_without_thermal_terms_by_ωB97M-V_kJ_per_mol": -71.3, "centre": "Si2", "centre's_charge": 2.03, "centre's_neighbours": [{"atoms": "Si2–N5", "group": "NH₃, which leaves", "length_ang": 2.785, "bond_order": 0.1, "charge": -0.85, "hydrogen_bonds_accepted": 1}, {"atoms": "Si2–F1", "group": "F", "length_ang": 1.676, "bond_order": 0.54, "charge": -0.63, "hydrogen_bonds_accepted": 0, "angle_from_the_leaving_atom": 78}, {"atoms": "Si2–F3", "group": "F", "length_ang": 1.662, "bond_order": 0.55, "charge": -0.63, "hydrogen_bonds_accepted": 0, "angle_from_the_leaving_atom": 87}, {"atoms": "Si2–F4", "group": "F", "length_ang": 1.659, "bond_order": 0.57, "charge": -0.62, "hydrogen_bonds_accepted": 0, "angle_from_the_leaving_atom": 75}, {"atoms": "Si2–F6", "group": "F", "length_ang": 1.636, "bond_order": 0.58, "charge": -0.61, "hydrogen_bonds_accepted": 0, "angle_from_the_leaving_atom": 173}, {"atoms": "Si2–O8", "group": "OH", "length_ang": 1.725, "bond_order": 0.59, "charge": -0.82, "hydrogen_bonds_accepted": 1, "angle_from_the_leaving_atom": 83}], "other_changing_bonds": [{"atoms": "N5–H15", "length_ang": 2.02, "bond_order": 0.05}, {"atoms": "O7–H14", "length_ang": 1.034, "bond_order": 0.64}, {"atoms": "O7–H17", "length_ang": 1.087, "bond_order": 0.55}, {"atoms": "O8–H17", "length_ang": 1.368, "bond_order": 0.28}, {"atoms": "O9–H14", "length_ang": 1.522, "bond_order": 0.19}]}, {"point": "the products' complex", "molecules": "SiHOF₄⁻ + NH₄⁺ + 2 H₂O", "free_energy_at_25_C_kJ_per_mol": {"ωB97M-V": -94.4, "PBE0-D3(BJ)": -89.8, "r²SCAN-D4": -98.4, "LC-ωPBE-D3(BJ)": -93.2, "CCSD(T)": -92.4, "ωB97M-V in C-PCM": -93.9}, "energy_without_thermal_terms_by_ωB97M-V_kJ_per_mol": -159.9, "centre": "Si2", "centre's_charge": 2.06, "centre's_neighbours": [{"atoms": "Si2–N5", "group": "NH₄, which leaves", "length_ang": 3.953, "bond_order": 0, "charge": -0.62, "hydrogen_bonds_accepted": 0}, {"atoms": "Si2–F1", "group": "F", "length_ang": 1.633, "bond_order": 0.6, "charge": -0.6, "hydrogen_bonds_accepted": 0}, {"atoms": "Si2–F3", "group": "F", "length_ang": 1.635, "bond_order": 0.59, "charge": -0.6, "hydrogen_bonds_accepted": 0}, {"atoms": "Si2–F4", "group": "F", "length_ang": 1.689, "bond_order": 0.53, "charge": -0.65, "hydrogen_bonds_accepted": 0}, {"atoms": "Si2–F6", "group": "F", "length_ang": 1.707, "bond_order": 0.49, "charge": -0.62, "hydrogen_bonds_accepted": 1}, {"atoms": "Si2–O8", "group": "OH", "length_ang": 1.664, "bond_order": 0.7, "charge": -0.89, "hydrogen_bonds_accepted": 1}], "imaginary_modes_counted_as_real_per_cm": ["27i"]}], "barrier": {"at_25_C_kJ_per_mol": {"ωB97M-V": 73.0, "PBE0-D3(BJ)": 71.6, "r²SCAN-D4": 67.9, "LC-ωPBE-D3(BJ)": 76.9, "CCSD(T)": 78.0, "ωB97M-V in C-PCM": 75.9}, "range_over_the_methods_kJ_per_mol": 10.1, "that_range_as_percent_of_ωB97M-V's_barrier": 14, "by_ωB97M-V_it_runs": "from intermediate 3 to saddle 4", "its_parts_by_ωB97M-V_kJ_per_mol": {"energy_in_a_vacuum": 92.7, "the_continuum": -9.2, "zero_point_energy": -9.8, "thermal_enthalpy": -0.6, "minus_T_times_entropy": -0.2}, "the_same_rise_by_the_structures'_B3LYP-D4_kJ_per_mol": 72.1}, "rates": [{"celsius": 25, "barrier_by_ωB97M-V_kJ_per_mol": 73.0, "log10_of_the_rate_per_second_with_1_mol_per_L_of_etchant": {"ωB97M-V": 0.0, "PBE0-D3(BJ)": 0.3, "r²SCAN-D4": 0.9, "LC-ωPBE-D3(BJ)": -0.7, "CCSD(T)": -0.9, "ωB97M-V in C-PCM": -0.5}}, {"celsius": 80, "barrier_by_ωB97M-V_kJ_per_mol": 73.0, "log10_of_the_rate_per_second_with_1_mol_per_L_of_etchant": {"ωB97M-V": 2.1, "PBE0-D3(BJ)": 2.3, "r²SCAN-D4": 2.8, "LC-ωPBE-D3(BJ)": 1.5, "CCSD(T)": 1.3, "ωB97M-V in C-PCM": 1.6}}], "another_path": {"mechanism": "associative: the centre takes a new group, and the bond breaks afterwards", "points": ["the reactants' complex", {"point": "saddle 5", "what": "Between the two ends of its descents, Si2–O8 forms and H12 moves from F6 to O7.", "unstable_mode_per_cm": "32i", "that_mode_mostly_changes": ["Si2–O8"], "free_energy_at_25_C_kJ_per_mol": {"ωB97M-V": 32.9, "PBE0-D3(BJ)": 31.9, "r²SCAN-D4": 30.7, "LC-ωPBE-D3(BJ)": 34.1, "CCSD(T)": 34.4, "ωB97M-V in C-PCM": 34.8}, "energy_without_thermal_terms_by_ωB97M-V_kJ_per_mol": -13.1, "centre": "Si2", "centre's_charge": 2.08, "centre's_neighbours": [{"atoms": "Si2–N5", "group": "NH₂, which leaves", "length_ang": 1.676, "bond_order": 0.85, "charge": -1.05, "hydrogen_bonds_accepted": 1}, {"atoms": "Si2–F1", "group": "F", "length_ang": 1.592, "bond_order": 0.66, "charge": -0.57, "hydrogen_bonds_accepted": 0, "angle_from_the_leaving_atom": 110}, {"atoms": "Si2–F3", "group": "F", "length_ang": 1.594, "bond_order": 0.65, "charge": -0.57, "hydrogen_bonds_accepted": 0, "angle_from_the_leaving_atom": 117}, {"atoms": "Si2–F4", "group": "F", "length_ang": 1.589, "bond_order": 0.65, "charge": -0.57, "hydrogen_bonds_accepted": 0, "angle_from_the_leaving_atom": 112}, {"atoms": "Si2–O8", "group": "OH₂", "length_ang": 3.281, "bond_order": 0, "charge": -0.82, "hydrogen_bonds_accepted": 1, "angle_from_the_leaving_atom": 64}], "other_changing_bonds": [{"atoms": "F6–H12", "length_ang": 1.035, "bond_order": 0.53}, {"atoms": "O7–H12", "length_ang": 1.372, "bond_order": 0.29}], "other_imaginary_modes_counted_as_real_per_cm": ["47i"]}, {"point": "intermediate 4", "what": "an adduct", "molecules": "SiH₄NOF₃ + HF + 2 H₂O", "free_energy_at_25_C_kJ_per_mol": {"ωB97M-V": 15.3, "PBE0-D3(BJ)": 12.3, "r²SCAN-D4": 7.3, "LC-ωPBE-D3(BJ)": 12.1, "CCSD(T)": 21.0, "ωB97M-V in C-PCM": 19.4}, "energy_without_thermal_terms_by_ωB97M-V_kJ_per_mol": -43.1, "centre": "Si2", "centre's_charge": 2.02, "centre's_neighbours": [{"atoms": "Si2–N5", "group": "NH₂, which leaves", "length_ang": 1.754, "bond_order": 0.69, "charge": -0.97, "hydrogen_bonds_accepted": 1}, {"atoms": "Si2–F1", "group": "F", "length_ang": 1.668, "bond_order": 0.55, "charge": -0.63, "hydrogen_bonds_accepted": 0, "angle_from_the_leaving_atom": 93}, {"atoms": "Si2–F3", "group": "F", "length_ang": 1.624, "bond_order": 0.61, "charge": -0.59, "hydrogen_bonds_accepted": 0, "angle_from_the_leaving_atom": 122}, {"atoms": "Si2–F4", "group": "F", "length_ang": 1.626, "bond_order": 0.61, "charge": -0.6, "hydrogen_bonds_accepted": 0, "angle_from_the_leaving_atom": 118}, {"atoms": "Si2–O7", "group": "OH₂", "length_ang": 1.852, "bond_order": 0.43, "charge": -0.73, "hydrogen_bonds_accepted": 0, "angle_from_the_leaving_atom": 90}]}, {"point": "saddle 6", "what": "Between the two ends of its descents, H10 moves from F6 to N5.", "unstable_mode_per_cm": "380i", "that_mode_mostly_changes": ["N5–H10", "F6–H10"], "free_energy_at_25_C_kJ_per_mol": {"ωB97M-V": 15.6, "PBE0-D3(BJ)": 10.5, "r²SCAN-D4": 4.0, "LC-ωPBE-D3(BJ)": 10.0, "CCSD(T)": 23.2, "ωB97M-V in C-PCM": 20.1}, "energy_without_thermal_terms_by_ωB97M-V_kJ_per_mol": -40.2, "note": "By ωB97M-V, with the thermal terms, it lies under a neighbouring minimum, and so is no barrier from that side.", "centre": "Si2", "centre's_charge": 2.03, "centre's_neighbours": [{"atoms": "Si2–N5", "group": "NH₂, which leaves", "length_ang": 1.775, "bond_order": 0.65, "charge": -0.92, "hydrogen_bonds_accepted": 1}, {"atoms": "Si2–F1", "group": "F", "length_ang": 1.623, "bond_order": 0.61, "charge": -0.59, "hydrogen_bonds_accepted": 0, "angle_from_the_leaving_atom": 117}, {"atoms": "Si2–F3", "group": "F", "length_ang": 1.665, "bond_order": 0.56, "charge": -0.63, "hydrogen_bonds_accepted": 0, "angle_from_the_leaving_atom": 93}, {"atoms": "Si2–F4", "group": "F", "length_ang": 1.621, "bond_order": 0.62, "charge": -0.59, "hydrogen_bonds_accepted": 0, "angle_from_the_leaving_atom": 121}, {"atoms": "Si2–O7", "group": "OH₂", "length_ang": 1.837, "bond_order": 0.45, "charge": -0.73, "hydrogen_bonds_accepted": 0, "angle_from_the_leaving_atom": 90}], "other_changing_bonds": [{"atoms": "N5–H10", "length_ang": 1.291, "bond_order": 0.43}, {"atoms": "F6–H10", "length_ang": 1.151, "bond_order": 0.4}], "other_imaginary_modes_counted_as_real_per_cm": ["63i"]}, {"point": "intermediate 5", "what": "an adduct", "molecules": "SiH₅NOF₃⁺ + F⁻ + 2 H₂O", "free_energy_at_25_C_kJ_per_mol": {"ωB97M-V": 24.0, "PBE0-D3(BJ)": 19.6, "r²SCAN-D4": 7.3, "LC-ωPBE-D3(BJ)": 18.7, "CCSD(T)": 35.2, "ωB97M-V in C-PCM": 30.6}, "energy_without_thermal_terms_by_ωB97M-V_kJ_per_mol": -47.1, "centre": "Si2", "centre's_charge": 2.04, "centre's_neighbours": [{"atoms": "Si2–N5", "group": "NH₃, which leaves", "length_ang": 1.832, "bond_order": 0.56, "charge": -0.82, "hydrogen_bonds_accepted": 0}, {"atoms": "Si2–F1", "group": "F", "length_ang": 1.665, "bond_order": 0.54, "charge": -0.63, "hydrogen_bonds_accepted": 0, "angle_from_the_leaving_atom": 90}, {"atoms": "Si2–F3", "group": "F", "length_ang": 1.621, "bond_order": 0.65, "charge": -0.58, "hydrogen_bonds_accepted": 0, "angle_from_the_leaving_atom": 123}, {"atoms": "Si2–F4", "group": "F", "length_ang": 1.665, "bond_order": 0.54, "charge": -0.63, "hydrogen_bonds_accepted": 0, "angle_from_the_leaving_atom": 90}, {"atoms": "Si2–O9", "group": "OH₂", "length_ang": 1.721, "bond_order": 0.58, "charge": -0.74, "hydrogen_bonds_accepted": 0, "angle_from_the_leaving_atom": 112}]}, {"point": "saddle 7", "what": "Between the two ends of its descents, H12 moves from O7 to O9 and H17 moves from O9 to F6.", "unstable_mode_per_cm": "595i", "that_mode_mostly_changes": ["O9–H12", "O7–H12"], "free_energy_at_25_C_kJ_per_mol": {"ωB97M-V": 21.9, "PBE0-D3(BJ)": 13.9, "r²SCAN-D4": 6.3, "LC-ωPBE-D3(BJ)": 12.5, "CCSD(T)": 31.5, "ωB97M-V in C-PCM": 26.0}, "energy_without_thermal_terms_by_ωB97M-V_kJ_per_mol": -34.8, "note": "By ωB97M-V, with the thermal terms, it lies under a neighbouring minimum, and so is no barrier from that side.", "centre": "Si2", "centre's_charge": 2.04, "centre's_neighbours": [{"atoms": "Si2–N5", "group": "NH₃, which leaves", "length_ang": 1.832, "bond_order": 0.56, "charge": -0.83, "hydrogen_bonds_accepted": 0}, {"atoms": "Si2–F1", "group": "F", "length_ang": 1.671, "bond_order": 0.56, "charge": -0.63, "hydrogen_bonds_accepted": 0, "angle_from_the_leaving_atom": 91}, {"atoms": "Si2–F3", "group": "F", "length_ang": 1.627, "bond_order": 0.62, "charge": -0.59, "hydrogen_bonds_accepted": 0, "angle_from_the_leaving_atom": 118}, {"atoms": "Si2–F4", "group": "F", "length_ang": 1.625, "bond_order": 0.61, "charge": -0.59, "hydrogen_bonds_accepted": 0, "angle_from_the_leaving_atom": 115}, {"atoms": "Si2–O7", "group": "OH₂", "length_ang": 1.759, "bond_order": 0.53, "charge": -0.8, "hydrogen_bonds_accepted": 0, "angle_from_the_leaving_atom": 91}], "other_changing_bonds": [{"atoms": "F6–H17", "length_ang": 1.404, "bond_order": 0.22}, {"atoms": "O7–H12", "length_ang": 1.178, "bond_order": 0.45}, {"atoms": "O9–H12", "length_ang": 1.241, "bond_order": 0.39}, {"atoms": "O9–H17", "length_ang": 1.047, "bond_order": 0.62}], "other_imaginary_modes_counted_as_real_per_cm": ["104i"]}, {"point": "intermediate 6", "what": "an adduct", "molecules": "SiH₄NOF₃ + HF + 2 H₂O", "free_energy_at_25_C_kJ_per_mol": {"ωB97M-V": -37.8, "PBE0-D3(BJ)": -38.4, "r²SCAN-D4": -43.8, "LC-ωPBE-D3(BJ)": -40.4, "CCSD(T)": -35.7, "ωB97M-V in C-PCM": -36.8}, "energy_without_thermal_terms_by_ωB97M-V_kJ_per_mol": -103.8, "centre": "Si2", "centre's_charge": 2.02, "centre's_neighbours": [{"atoms": "Si2–N5", "group": "NH₃, which leaves", "length_ang": 1.944, "bond_order": 0.45, "charge": -0.78, "hydrogen_bonds_accepted": 0}, {"atoms": "Si2–F1", "group": "F", "length_ang": 1.631, "bond_order": 0.59, "charge": -0.6, "hydrogen_bonds_accepted": 0, "angle_from_the_leaving_atom": 87}, {"atoms": "Si2–F3", "group": "F", "length_ang": 1.632, "bond_order": 0.59, "charge": -0.6, "hydrogen_bonds_accepted": 0, "angle_from_the_leaving_atom": 87}, {"atoms": "Si2–F4", "group": "F", "length_ang": 1.672, "bond_order": 0.56, "charge": -0.63, "hydrogen_bonds_accepted": 0, "angle_from_the_leaving_atom": 177}, {"atoms": "Si2–O7", "group": "OH", "length_ang": 1.641, "bond_order": 0.74, "charge": -0.9, "hydrogen_bonds_accepted": 1, "angle_from_the_leaving_atom": 88}]}, {"point": "saddle 8", "what": "Between the two ends of its descents, Si2–F6 forms, H15 moves from O8 to O9, H16 moves from F6 to O7 and H18 moves from O7 to O8.", "unstable_mode_per_cm": "96i", "that_mode_mostly_changes": ["Si2–F6"], "free_energy_at_25_C_kJ_per_mol": {"ωB97M-V": -18.3, "PBE0-D3(BJ)": -13.4, "r²SCAN-D4": -24.8, "LC-ωPBE-D3(BJ)": -18.3, "CCSD(T)": -9.1, "ωB97M-V in C-PCM": -13.4}, "energy_without_thermal_terms_by_ωB97M-V_kJ_per_mol": -86.3, "centre": "Si2", "centre's_charge": 1.99, "centre's_neighbours": [{"atoms": "Si2–N5", "group": "NH₃, which leaves", "length_ang": 1.916, "bond_order": 0.47, "charge": -0.77, "hydrogen_bonds_accepted": 0}, {"atoms": "Si2–F1", "group": "F", "length_ang": 1.641, "bond_order": 0.57, "charge": -0.62, "hydrogen_bonds_accepted": 0, "angle_from_the_leaving_atom": 94}, {"atoms": "Si2–F3", "group": "F", "length_ang": 1.657, "bond_order": 0.56, "charge": -0.62, "hydrogen_bonds_accepted": 0, "angle_from_the_leaving_atom": 86}, {"atoms": "Si2–F4", "group": "F", "length_ang": 1.664, "bond_order": 0.56, "charge": -0.62, "hydrogen_bonds_accepted": 0, "angle_from_the_leaving_atom": 168}, {"atoms": "Si2–F6", "group": "FH", "length_ang": 2.382, "bond_order": 0.14, "charge": -0.55, "hydrogen_bonds_accepted": 0, "angle_from_the_leaving_atom": 83}, {"atoms": "Si2–O9", "group": "OH", "length_ang": 1.69, "bond_order": 0.66, "charge": -0.89, "hydrogen_bonds_accepted": 1, "angle_from_the_leaving_atom": 87}], "other_changing_bonds": [{"atoms": "F6–H16", "length_ang": 1.056, "bond_order": 0.5}, {"atoms": "O7–H16", "length_ang": 1.327, "bond_order": 0.32}]}, "intermediate 3", "saddle 4", "the products' complex"], "barrier_at_25_C_kJ_per_mol": {"ωB97M-V": 73.0, "PBE0-D3(BJ)": 71.6, "r²SCAN-D4": 67.9, "LC-ωPBE-D3(BJ)": 76.9, "CCSD(T)": 78.0, "ωB97M-V in C-PCM": 75.9}}, "net_reaction": {"about": "That bond's reaction with the neutral reagent, between separate molecules in the continuum with no explicit water, each at 1 mol/L but for water, which is pure. Against eight measured equilibria, ωB97M-V's net reactions are 28 kJ/mol (109%) too favourable for the four in which HF replaces a borate's OH, and 6 (47%) off on average for the rest. Against the NBS tables (Wagman et al., J. Phys. Chem. Ref. Data 11, Suppl. 2, 1982), ωB97M-V in SMD hydrates a lone HF 14 kJ/mol (43%) too weakly, and a water 4 kJ/mol (16%) too strongly, which by itself makes the side with HF too high.", "smiles": "F + N[Si](F)(F)F >> F[Si](F)(F)F + N", "free_energy_at_25_C_kJ_per_mol": {"ωB97M-V": -42.9, "PBE0-D3(BJ)": -40.0, "r²SCAN-D4": -49.4, "LC-ωPBE-D3(BJ)": -36.7, "CCSD(T)": -47.5, "ωB97M-V in C-PCM": -46.8}, "energy_without_thermal_terms_by_ωB97M-V_kJ_per_mol": -44.8}, "other_saddles_or_held_points": {"about": "These are the structures' own B3LYP-D4 energies, with no thermal terms, above the reactants' complex. None is on the paths above.", "list": [{"between": ["intermediate 3", "an adduct"], "is_a_saddle": true, "energy_kJ_per_mol": -70.4, "changing_bonds_ang": ["O–H 2.23", "O–H 1.42", "O–H 1.07"]}, {"between": ["the products' complex", "an adduct"], "is_a_saddle": true, "energy_kJ_per_mol": -13.9, "changing_bonds_ang": ["Si–N 3.18", "O–H 1.09", "O–H 1.38"]}, {"between": ["the reactants' complex", "intermediate 2"], "is_a_saddle": true, "energy_kJ_per_mol": 9.3, "changing_bonds_ang": ["Si–F 2.46", "F–H 1.15", "O–H 1.20"]}]}, "starts_in_the_search": 8149, "doubts": ["Some of these results are doubtful; see the notes after them."], "series": ["Si–NH₂, with NH₂ or F on the centre, in which what changes is the number of F groups on the centre", "SiF₃ bound to N, in which what changes is the group that leaves", "MF₃–NH₂, in which what changes is the element M", "SiF₃–NH₂ with each etchant"], "structures_ang": {"the separate cluster": ["N 0.989 -0.352 -0.155", "Si -0.538 0.251 0.074", "F -1.089 0.936 -1.254", "F -0.552 1.334 1.240", "F -1.686 -0.782 0.483", "H 1.263 -0.832 -1.011", "H 1.614 -0.554 0.624"], "the reactants' complex": ["F 1.476 -1.639 2.536", "Si 1.107 -0.257 1.835", "F 2.001 0.825 2.599", "F 1.711 -0.327 0.366", "N -0.479 0.287 1.907", "F -0.429 -2.145 0.489", "O 0.034 0.748 -2.433", "O -0.401 -1.822 -1.904", "O -0.889 2.164 -0.290", "H -0.748 1.571 0.485", "H -1.219 -0.363 1.642", "H -0.405 -2.010 -0.523", "H -0.301 1.297 -1.678", "H -0.458 1.055 -3.210", "H -0.234 -0.859 -2.127", "H 0.329 -2.319 -2.307", "H -0.749 0.849 2.716", "H -0.347 2.946 -0.105"], "saddle 1": ["F 1.036 -1.231 -2.880", "Si 1.112 -1.248 -1.266", "F -0.404 -1.600 -0.904", "F 2.021 -2.541 -1.030", "N 1.669 0.304 -0.918", "F 1.196 -1.344 1.094", "O -2.337 0.631 0.769", "O -0.766 -0.805 2.286", "O -0.650 2.060 -0.807", "H -0.971 2.153 -1.718", "H 2.045 0.507 0.006", "H 0.291 -1.080 1.645", "H -2.891 1.253 1.265", "H -1.767 1.194 0.180", "H -0.545 -0.290 3.080", "H -1.379 -0.223 1.727", "H 2.197 0.780 -1.650", "H 0.144 1.480 -0.878"], "intermediate 1": ["F 0.628 -2.315 -1.518", "Si -0.636 -1.555 -0.702", "F 0.197 -1.710 0.712", "F -1.643 -2.786 -1.076", "N -0.444 -0.095 -1.645", "F -1.908 -0.813 0.180", "O 2.324 0.167 1.251", "O -1.462 1.635 1.420", "O 0.670 1.679 -0.055", "H 1.394 1.170 0.451", "H -1.301 0.429 -1.829", "H -1.745 0.747 1.116", "H 3.166 -0.014 0.804", "H 1.818 -0.664 1.189", "H -0.107 1.785 0.599", "H -1.321 1.547 2.375", "H 0.083 -0.191 -2.514", "H 0.288 0.984 -0.758"], "saddle 2": ["F 2.108 -1.856 2.084", "Si 1.003 -1.171 1.099", "F 0.973 -1.681 -0.456", "F -0.130 -2.347 1.509", "N -0.090 0.118 1.608", "F 2.157 0.014 0.652", "O -2.146 -0.724 -1.886", "O 1.328 1.692 -1.445", "O -1.072 1.211 -0.471", "H -0.849 -0.178 2.226", "H 0.375 0.927 2.028", "H 1.796 1.182 -0.753", "H -3.048 -0.946 -1.604", "H -1.630 -1.531 -1.724", "H -0.228 1.487 -0.949", "H 1.650 2.602 -1.355", "H -1.508 0.491 -1.029", "H -0.689 0.710 0.467"], "intermediate 2": ["F 2.618 0.460 -1.882", "Si 1.295 0.098 -1.022", "F -0.118 0.800 -1.405", "F 1.445 -0.866 0.274", "N 1.638 1.577 0.118", "F 0.942 -1.213 -2.000", "O -0.566 1.442 1.935", "O -1.545 -2.271 -1.125", "O -1.834 -0.906 1.274", "H 1.649 2.470 -0.386", "H 2.536 1.505 0.608", "H 0.889 1.640 0.843", "H -1.043 0.619 1.663", "H -1.195 2.160 1.771", "H -1.507 -3.225 -0.960", "H -0.687 -2.055 -1.536", "H -2.791 -0.864 1.418", "H -1.725 -1.373 0.411"], "saddle 3": ["F 1.952 2.175 -1.099", "Si 0.723 1.269 -0.567", "F 1.273 0.005 0.300", "F -0.703 1.950 -0.964", "N 0.612 2.222 1.073", "F 0.635 0.299 -1.925", "O -1.469 0.147 1.262", "O -0.055 -2.416 -1.900", "O -1.030 -2.518 0.677", "H 0.379 3.214 0.952", "H -0.140 1.793 1.631", "H 0.735 -2.957 -2.058", "H -2.335 0.351 0.880", "H 1.472 2.176 1.631", "H -0.641 -2.536 -0.232", "H 0.253 -1.493 -1.977", "H -1.327 -0.811 1.064", "H -0.334 -2.871 1.253"], "intermediate 3": ["F 0.648 -1.158 -0.503", "Si 1.034 -0.013 0.658", "F 1.189 1.094 1.910", "F 2.676 -0.312 0.572", "N 0.888 -1.404 1.989", "F 1.104 1.214 -0.505", "O -0.279 1.072 -2.882", "O -0.822 0.245 0.829", "O -2.272 0.175 -1.274", "H 1.201 -2.309 1.624", "H 1.461 -1.202 2.814", "H -1.081 1.043 1.320", "H -0.407 1.960 -3.248", "H -0.072 -1.537 2.322", "H -1.639 0.481 -1.975", "H -2.529 -0.726 -1.527", "H 0.314 1.194 -2.111", "H -1.414 0.184 -0.013"], "saddle 4": ["F 2.159 -0.575 -1.586", "Si 1.676 -0.477 0.016", "F 0.890 -0.099 1.431", "F 2.553 0.925 0.155", "N 0.117 1.484 -1.200", "F 2.748 -1.549 0.632", "O -1.861 -1.437 0.727", "O 0.331 -1.485 -0.371", "O -1.853 1.093 0.958", "H 0.256 2.464 -0.943", "H -0.793 1.431 -1.667", "H 0.808 1.288 -1.927", "H -1.645 1.403 1.854", "H -1.960 -0.425 0.919", "H -1.022 1.205 0.445", "H 0.311 -1.828 -1.276", "H -0.886 -1.514 0.253", "H -1.830 -1.903 1.581"], "the products' complex": ["F -3.527 0.099 0.274", "Si -2.174 -0.767 -0.016", "F -1.754 -1.863 1.123", "F -3.083 -1.941 -0.821", "N 0.893 1.343 -1.347", "F -1.263 0.412 0.817", "O 0.932 -0.053 2.405", "O -1.227 -0.488 -1.356", "O 2.792 0.285 0.428", "H 0.563 2.235 -0.963", "H 1.274 1.506 -2.285", "H 0.093 0.671 -1.400", "H 3.124 -0.578 0.137", "H 0.105 0.055 1.892", "H 2.182 0.086 1.183", "H -1.445 -1.014 -2.140", "H 0.873 -0.939 2.792", "H 1.641 0.950 -0.722"], "saddle 5": ["F 2.624 0.134 1.361", "Si 1.483 -0.845 0.838", "F 2.036 -2.321 1.071", "F 1.422 -0.683 -0.742", "N 0.028 -0.453 1.571", "F -2.134 -0.100 -1.654", "O -1.204 1.522 -0.141", "O -1.180 -2.365 -0.328", "O 0.977 2.661 -1.284", "H 0.039 -0.148 2.545", "H -0.745 -1.101 1.388", "H -1.735 0.619 -1.026", "H -0.426 1.977 -0.563", "H -0.803 0.954 0.560", "H -1.583 -1.650 -0.861", "H -1.842 -3.072 -0.319", "H 1.415 1.975 -1.812", "H 1.630 2.896 -0.605"], "intermediate 4": ["F -0.974 -1.949 2.199", "Si -0.452 -1.279 0.763", "F 0.627 -2.469 0.528", "F -1.938 -1.406 0.114", "N -0.009 0.243 1.514", "F -1.718 1.986 1.009", "O 0.072 -0.632 -0.891", "O 2.612 -0.237 -1.325", "O -1.246 1.475 -1.664", "H 0.821 0.698 1.126", "H 0.094 0.198 2.531", "H -0.437 0.170 -1.251", "H -2.046 1.261 -2.170", "H 1.060 -0.487 -1.058", "H 3.138 -1.041 -1.181", "H 2.979 0.413 -0.704", "H -1.568 1.809 -0.799", "H -1.015 1.247 1.259"], "saddle 6": ["F -0.677 -2.116 0.913", "Si -1.268 -0.625 0.665", "F -2.213 -0.725 2.032", "F -2.558 -0.368 -0.282", "N -0.329 0.741 1.301", "F 1.907 0.019 1.962", "O -0.262 -0.614 -0.873", "O 2.250 -1.071 -0.458", "O -0.503 1.360 -2.542", "H 0.845 0.362 1.684", "H -0.768 1.200 2.104", "H 2.304 -0.740 0.472", "H 0.731 -0.833 -0.778", "H -0.120 1.464 0.606", "H -1.422 1.660 -2.632", "H 2.463 -2.017 -0.411", "H -0.366 0.160 -1.521", "H -0.014 2.144 -2.243"], "intermediate 5": ["F 0.642 1.659 1.435", "Si 0.038 1.573 -0.114", "F 0.212 3.175 -0.291", "F -0.548 1.447 -1.668", "N -1.500 0.813 0.527", "F -0.874 -1.748 0.439", "O 0.374 -1.514 -1.824", "O 1.555 -1.339 1.265", "O 1.239 0.401 -0.498", "H -2.327 0.991 -0.055", "H -1.727 1.082 1.491", "H -1.349 -0.254 0.531", "H -0.219 -1.320 -2.567", "H -0.214 -1.755 -1.050", "H 1.600 -1.062 2.194", "H 0.610 -1.627 1.103", "H 0.947 -0.316 -1.227", "H 1.542 -0.207 0.309"], "saddle 7": ["F -0.889 -2.007 2.136", "Si -0.421 -1.256 0.719", "F 0.834 -2.282 0.580", "F -1.919 -1.436 0.115", "N -0.138 0.314 1.619", "F -1.742 2.111 0.640", "O 0.049 -0.512 -0.804", "O 2.609 -0.187 -1.365", "O -1.202 1.384 -1.624", "H 0.802 0.695 1.452", "H -0.253 0.229 2.635", "H -0.562 0.384 -1.263", "H -1.998 1.104 -2.103", "H 1.026 -0.408 -1.006", "H 3.004 -0.995 -1.730", "H 3.132 0.004 -0.569", "H -1.511 1.775 -0.704", "H -0.819 1.083 1.273"], "intermediate 6": ["F -1.862 -2.357 0.723", "Si -1.578 -0.750 0.705", "F -2.456 0.134 1.759", "F -2.703 -0.513 -0.509", "N -0.337 -1.061 2.169", "F 2.331 1.370 -2.288", "O -0.324 -0.105 -0.134", "O 2.283 0.485 -0.030", "O -0.385 0.803 -2.643", "H 0.078 -0.189 2.515", "H 0.444 -1.666 1.893", "H 2.348 1.022 -1.331", "H 1.325 0.240 0.078", "H -0.786 -1.511 2.974", "H -0.906 1.610 -2.781", "H 2.459 1.170 0.635", "H -0.480 0.225 -1.062", "H 0.549 1.094 -2.674"], "saddle 8": ["F -0.579 3.016 -0.444", "Si -0.827 1.533 0.215", "F -0.941 1.990 1.803", "F -2.486 1.486 0.099", "N 1.035 1.246 0.563", "F -1.054 -0.530 1.383", "O -0.006 -2.524 0.610", "O 1.049 -1.570 -1.619", "O -0.632 0.504 -1.112", "H 1.433 1.994 1.141", "H 1.591 1.198 -0.297", "H 1.200 0.369 1.069", "H 1.976 -1.300 -1.532", "H -0.649 -3.218 0.392", "H 0.521 -0.740 -1.512", "H -0.619 -1.424 1.027", "H -1.464 0.248 -1.536", "H 0.451 -2.279 -0.250"]}, "notes_on_the_results": {"doubts": ["For saddle 7: a further imaginary mode of 104i cm⁻¹ remained, though it was pushed along that mode and relaxed again."]}, "run_times": ["search by a learned potential (OrbMol-v2) plus a model of solvation, 2 runs (11 to 18 atoms): 238 to 1,276 s each on 16 vCPUs (AMD EPYC).", "convergence of saddles, with the descents to their ends, by B3LYP-D4 in C-PCM water, in PySCF, 12 runs (18 atoms): 197 to 502 s each on 8 vCPUs (AMD EPYC, Intel Xeon).", "relaxation of the lowest candidates by B3LYP-D4 in C-PCM water, in PySCF, 8 runs (18 atoms): 162 to 307 s each on 8 vCPUs (AMD EPYC, Intel Xeon).", "vibrations by B3LYP-D4 in C-PCM water, in PySCF, 16 runs (18 atoms): 155 to 396 s each on 16 vCPUs (AMD EPYC, Intel Xeon).", "def2-TZVPD single points in PySCF, in four functionals in SMD water, and in ωB97M-V also in C-PCM and a vacuum, 24 runs (2 to 18 atoms): 11 to 404 s each on 4 vCPUs (AMD EPYC, Intel Xeon).", "search by a learned potential (OrbMol-v2) plus a model of solvation, 4 runs (2 to 7 atoms): 11 to 131 s each on 4 vCPUs (AMD EPYC, Intel Xeon).", "relaxation of the lowest candidates by B3LYP-D4 in C-PCM water, in PySCF, 5 runs (2 to 11 atoms): 12 to 117 s each on 4 vCPUs (AMD EPYC, Intel Xeon).", "vibrations by B3LYP-D4 in C-PCM water, in PySCF, 5 runs (2 to 11 atoms): 7 to 113 s each on 4 vCPUs (AMD EPYC)."]}